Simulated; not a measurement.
{"material": "Au₂Bi on 4H-SiC(0001)", "family": "contacts to silicon carbide", "design": {"semiconductor": "4H-SiC", "face": "(0001)", "contact": "Au2Bi"}, "name": "Au₂Bi on 4H-SiC(0001)", "semiconductor": "4H-SiC", "semiconductor_face": "(0001)", "contact": "Au2Bi", "contact_structure": "relaxed from COD 9013900", "contact_space_group": "Fd-3m", "spin": "none, so any magnetic order is left out", "terminating_element": null, "segregated_element": null, "method": "Periodic cells of alternating semiconductor and contact, each with two interfaces and its own orientation of the contact, which takes the strain. The learned potential PET-MAD chose each cell's endings and arrangement. Our DFT code then relaxed all but the semiconductor's middle in r²SCAN (PAW, 480 eV). A barrier joins r²SCAN's Fermi level to the bulk's HSE06 band edges through the electrostatic potential in that middle, with spin–orbit coupling in the valence edge. It is the named face's, and the interface energy is the mean of that face's and the opposite one's. The interface energy is against the bulk semiconductor and the strained contact, whose strain energy is the learned potential's, at the chemical potentials given, which are in the middle of any range that is left free, and against the pure element for any added atoms. That with no reservoir has each cell at the potentials that favour it least, of those that the two crystals allow. A relaxation has settled once its forces are under 0.12 eV/Å and the next step promises under 0.03 eV, or once they are under 0.35 eV/Å and two steps have gained under 0.03 eV.", "check_against_measurements": {"summary": "This method failed its comparison with measurements on such contacts. Against 8 published barriers of cleanly laid or reacted contacts on bare 6H-SiC, it was 0.39 eV off (root mean square), and 0.18 eV too high on average. Seven more, on oxygen-covered 3C-SiC, were 0.71 eV too low. Over all 15, the difference between two contacts was 0.51 eV off, which is worse than the 0.41 eV of predicting none, and had the right sign in only 12 of 23 pairs that differ by 0.2 eV or more. Most compounds, and interface energies, are unchecked. The calculated gaps are 0.11 to 0.14 eV under the measured ones in Hara's thesis (Kyoto University). So these values are this method's, and aren't known to be a real contact's.", "properties": {}}, "notes": ["with one cell, the barrier is that of the arrangement found, and another search could give a different one", "on this polar face the barrier is rough, as the potential's slope in the semiconductor's middle is followed in a straight line to the face", "every interface is clean and at 0 K; the search lets the outer 3 to 4 Å of each crystal mix, which for a reactive metal can take up most or all of the contact, as that may be only 11 Å thick", "the search is short and can miss the lowest arrangement, and the barriers have no image lowering or band bending", "the k-mesh is shifted to leave out the zone's centre, so states at a band's very edge aren't sampled; a negative barrier means that the Fermi level lies in the band, and its size is rough", "VASP supplied the band edges' small steps from the k-mesh to the true extrema, and the spin–orbit shift", "the search could add or remove outer atoms, so the element that meets the contact needn't be the one that usually ends this face"], "caution": "Some of these results are doubtful; see the notes after them.", "electron_barrier_eV": 1.44, "hole_barrier_eV": 1.7, "hse06_band_gap_eV": 3.14, "interface_energy_J_per_m2": 1.06, "interface_energy_with_no_reservoir_J_per_m2": 1.06, "values_are": "means over the cells", "cells_without_a_result": 0, "barrier_standard_error_eV": 0.27, "barrier_standard_error_is": "from the 0.27 eV by which such a contact's cells usually scatter", "chemical_potentials_against_the_elements_eV": {"Si": -0.36, "C": -0.36, "Au": 0.02, "Bi": 0.02}, "cells": [{"contact_face": "(111)", "contact_strains_percent": [-6.1, -6.1], "area_angstrom2": 24.6, "formula": "C27Au11Bi5Si27", "electron_barrier_eV": 1.44, "hole_barrier_eV": 1.7, "interface_energy_J_per_m2": 1.06, "rough_electron_barrier_at_the_opposite_face_eV": 2.62, "k_mesh": [6, 6, 1], "largest_force_eV_per_angstrom": 0.076, "relaxation_settled": true, "thickest_mixed_layer_angstrom": 0.0, "contact_atoms": 16, "contact_atoms_over_3.6_angstrom_from_the_semiconductors": 10, "structure_from_the_learned_potential": {"lattice_angstrom": [[0.0, 5.327, 0.0], [-4.614, -2.664, 0.0], [0.288, -1.866, 37.489]], "species": ["Bi", "Au", "Bi", "Au", "Au", "C", "C", "C", "Si", "Si", "Si", "C", "C", "C", "Si", "Si", "Si", "C", "C", "C", "Si", "Si", "Si", "C", "C", "C", "Si", "Si", "Si", "C", "C", "C", "Si", "Si", "Si", "C", "C", "C", "Si", "Si", "Si", "C", "C", "C", "Si", "Si", "Si", "C", "C", "C", "Si", "Si", "Si", "C", "C", "C", "Si", "Si", "Si", "Au", "Au", "Bi", "Au", "Au", "Bi", "Au", "Bi", "Au", "Au", "Au"], "cartesian_positions_angstrom": [[-0.492, 5.593, -15.21], [-3.263, -0.073, -15.251], [-1.591, 2.708, -12.646], [-0.038, 5.329, -12.503], [-3.118, -0.006, -12.545], [-4.612, 2.656, -10.35], [-1.541, 2.66, -10.352], [-3.078, -0.005, -10.372], [-1.541, -0.88, -9.79], [-4.604, -0.898, -9.797], [-3.086, 1.763, -9.792], [-1.541, 4.436, -7.872], [-4.615, -0.89, -7.876], [-3.075, 1.771, -7.874], [-1.538, 0.884, -7.255], [-4.614, 0.884, -7.257], [-3.077, 3.548, -7.257], [-1.536, 0.887, -5.347], [-3.075, -1.777, -5.348], [-4.613, 0.887, -5.348], [-4.613, -0.889, -4.734], [-1.537, 4.438, -4.734], [-3.075, 1.774, -4.734], [-4.614, -0.888, -2.836], [-1.538, 4.44, -2.836], [-3.076, 1.776, -2.836], [-3.076, 0.0, -2.205], [0.0, 0.0, -2.205], [-1.538, 2.664, -2.205], [-3.076, 0.0, -0.312], [0.0, 0.0, -0.312], [-1.538, 2.664, -0.312], [-4.614, -0.888, 0.312], [-1.538, 4.44, 0.312], [-3.076, 1.776, 0.312], [-4.614, -0.888, 2.199], [-1.538, 4.44, 2.199], [-3.076, 1.776, 2.199], [-1.538, 0.888, 2.83], [-3.076, -1.776, 2.83], [-4.614, 0.888, 2.83], [-1.537, 0.889, 4.728], [-3.075, -1.774, 4.728], [-4.614, 0.889, 4.728], [-4.613, -0.887, 5.348], [-1.538, 4.44, 5.351], [-3.075, 1.777, 5.348], [-3.075, 1.777, 7.24], [-4.613, -0.886, 7.241], [-1.538, 4.441, 7.247], [-4.609, 2.668, 7.867], [-3.079, 0.004, 7.87], [-1.537, 2.661, 7.869], [-4.608, 2.671, 9.767], [-3.083, 0.008, 9.774], [-1.537, 2.659, 9.773], [-1.535, 4.444, 10.348], [-4.61, -0.889, 10.436], [-3.078, 1.785, 10.434], [-4.653, -0.904, 12.847], [-3.103, 1.741, 12.844], [-1.6, 4.396, 13.057], [-1.574, 1.283, 15.263], [-4.266, 0.658, 15.276], [-3.573, 3.276, 16.319], [-1.504, 0.672, 18.029], [-0.442, 3.414, 18.096], [-2.981, 2.61, 19.451], [-3.168, -0.082, 20.136], [-0.786, 1.026, 20.884]]}, "structure_relaxed_in_r2scan": {"lattice_angstrom": [[0.0, 5.327, 0.0], [-4.614, -2.664, 0.0], [0.323, -1.821, 37.552]], "species": ["Bi", "Au", "Bi", "Au", "Au", "C", "C", "C", "Si", "Si", "Si", "C", "C", "C", "Si", "Si", "Si", "C", "C", "C", "Si", "Si", "Si", "C", "C", "C", "Si", "Si", "Si", "C", "C", "C", "Si", "Si", "Si", "C", "C", "C", "Si", "Si", "Si", "C", "C", "C", "Si", "Si", "Si", "C", "C", "C", "Si", "Si", "Si", "C", "C", "C", "Si", "Si", "Si", "Au", "Au", "Bi", "Au", "Au", "Bi", "Au", "Bi", "Au", "Au", "Au"], "cartesian_positions_angstrom": [[-0.499, 5.575, -15.228], [-3.268, -0.064, -15.23], [-1.597, 2.712, -12.612], [-0.029, 5.342, -12.503], [-3.098, -0.0, -12.534], [-4.611, 2.663, -10.34], [-1.538, 2.666, -10.346], [-3.074, 0.002, -10.354], [-1.534, -0.878, -9.774], [-4.607, -0.892, -9.781], [-3.082, 1.774, -9.776], [-1.538, 4.437, -7.872], [-4.613, -0.888, -7.875], [-3.073, 1.774, -7.872], [-1.537, 0.886, -7.248], [-4.612, 0.887, -7.249], [-3.076, 3.551, -7.249], [-1.538, 0.887, -5.349], [-3.076, -1.777, -5.349], [-4.614, 0.887, -5.349], [-4.614, -0.889, -4.729], [-1.538, 4.438, -4.729], [-3.076, 1.775, -4.729], [-4.614, -0.888, -2.836], [-1.538, 4.44, -2.836], [-3.076, 1.776, -2.836], [-3.076, 0.0, -2.205], [0.0, 0.0, -2.205], [-1.538, 2.664, -2.205], [-3.076, 0.0, -0.312], [0.0, 0.0, -0.312], [-1.538, 2.664, -0.312], [-4.614, -0.888, 0.312], [-1.538, 4.44, 0.312], [-3.076, 1.776, 0.312], [-4.614, -0.888, 2.199], [-1.538, 4.44, 2.199], [-3.076, 1.776, 2.199], [-1.538, 0.888, 2.83], [-3.076, -1.776, 2.83], [-4.614, 0.888, 2.83], [-1.537, 0.888, 4.73], [-3.076, -1.776, 4.73], [-4.613, 0.887, 4.73], [-4.613, -0.888, 5.347], [-1.538, 4.44, 5.346], [-3.075, 1.776, 5.346], [-3.077, 1.778, 7.242], [-4.614, -0.886, 7.244], [-1.539, 4.442, 7.244], [-4.612, 2.667, 7.868], [-3.079, 0.003, 7.868], [-1.538, 2.664, 7.866], [-4.608, 2.666, 9.775], [-3.079, 0.002, 9.779], [-1.533, 2.659, 9.773], [-1.533, 4.439, 10.349], [-4.611, -0.893, 10.421], [-3.074, 1.78, 10.418], [-4.657, -0.934, 12.823], [-3.094, 1.726, 12.81], [-1.604, 4.374, 13.069], [-1.607, 1.333, 15.225], [-4.264, 0.632, 15.256], [-3.67, 3.24, 16.338], [-1.556, 0.676, 18.02], [-0.463, 3.428, 18.114], [-2.906, 2.638, 19.511], [-3.155, -0.046, 20.179], [-0.71, 0.965, 20.865]]}}], "notes_on_the_results": {"notes": ["in cell 1 the thin contact has sheared, changed its structure or lost its order, as most atoms in its middle have left its crystal's sites, and the interface energy includes what that gained"]}, "run_times": ["structure search with the learned potential PET-MAD (70 atoms): 383 s on 16 vCPUs (AMD EPYC).", "r²SCAN relaxation in our DFT code (70 atoms): 95 s on 16 vCPUs (Intel Xeon).", "r²SCAN single point in our DFT code (70 atoms): 180 s on 16 vCPUs (Intel Xeon)."]}